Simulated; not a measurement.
{"step": "BH3* → BH2* + H*", "covered_by": "B*, 24 in the cell, or 23.8 a nm²", "face": "Rh(111)", "about": "Part of a network of reactions for the thermal atomic layer deposition of Rh on itself. The slab was cut from the crystal at rev-vdW-DF2's lattice (a = 3.811 Å), and is 6.6 Å thick, with its lowest 50% of atoms held. In rev-vdW-DF2's tests of this slab with Cl, CO and an adatom, a finer k-mesh than the energies' moved an energy of adsorption by up to 0.01 eV (0.6%), a wider cell (where the site was the same) by 0.04 eV (2.1%), and more held layers by 0.06 eV (3.0%), where the percentages are of those energies' mean size. The clean slab has no moment in rev-vdW-DF2, but r²SCAN+rVV10 has a magnetic state that is 3 meV an atom lower, which isn't used.", "method": "Plane-wave PAW DFT in our DFT code. rev-vdW-DF2 made the structures and vibrations, from starts that learned potentials proposed, and r²SCAN+rVV10, optB88-vdW and RPBE are single points on those structures. optB88-vdW is close kin to rev-vdW-DF2, so their agreement shows little. RPBE has no dispersion, so it binds large fragments too weakly, to the slab and to each other. A star marks what is adsorbed. Energies are electronic, with no zero-point energy unless they say so. PET-MAD ran with D3 dispersion. The slab is Rh64, with its lowest 32 atoms held, in a cell of 1.01 nm² by 25 Å, with a dipole correction. Its k-mesh is 2×2 shifted for structures and 3×3 shifted for energies, which are extrapolated from a Gaussian smearing of 0.2 eV. Each energy had a search for lower electronic states. rev-vdW-DF2's also tested for a magnet, and the other methods have spin only where it found one. In a bond or a structure the slab's atoms are marked (s) and the layer's (l), and z is from the slab's highest atom under the layer alone. Atoms count as bonded within 1.22 times the sum of their covalent radii plus 0.1 Å, and hollows of different stacking aren't told apart. Wavenumbers are with the slab held still, so by the reduced mass the stretch of a bond to one of its atoms is too low, by up to about half where that atom is much the lighter. The layer is held still too, so the stretch of a heavy atom's bond to one of its light atoms can be several times too low. The layer serves as the surface. Its atoms stay near their places in the lowest arrangement found in which all touch the slab, and none of the slab's moves by over about 1.8 Å. Each energy is taken against that layer alone. Whatever the equation names is added to the whole layer. Whether such a layer would form, or last at a process's temperature, isn't tested here. Each reactant and product is at its lowest found, in a cell of its own with the whole layer.", "the_layer_alone_in_rev-vdW-DF2": {"copies_by_their_bonds": {"B to 3 Rh": 8, "B to 6 Rh": 6, "B to 4 Rh": 4, "B to 2 Rh": 3, "B to 5 Rh": 2, "B to 1 Rh": 1}, "contacts_of_bonding_length_between_copies": {"B–B": 23}, "copies_under_a_slab_atom": 8, "it_rebuilds_the_face": "It moves atoms of the slab by up to about 1.7 Å."}, "search": "The learned potential PET-MAD began 18 scans and 40 guesses with the bonds half made, and refined the lowest. DFT tried 2 of its lowest paths, and a lower one may exist. Moves between sites are taken to be faster than the step.", "known_errors": ["Against 15 barriers of small molecules on Ru, Rh, Ir and NiAl, derived from measurements (three are those of functionals that match molecular beams, one of them RPBE), the mean absolute error was 0.41 eV (46% of the mean size) in rev-vdW-DF2, 0.50 (55%) in r²SCAN+rVV10, 0.35 (39%) in optB88-vdW and 0.16 (18%) in RPBE. On average rev-vdW-DF2 put the 7 from the gas 0.56 eV (77%) too low, the 5 splittings on the surface 0.29 eV (31%) too low and the 3 recombinations 0.28 eV (22%) too high. In rev-vdW-DF2, 29 differences between them of over 0.2 eV (0.87 on average) were 58% off, and 86% had the right sign. So rev-vdW-DF2 missed our pass mark (0.2 eV and 25%, with differences under 50% off and 85% right in sign). RPBE met it. Trends between faces are barely tested. No measured case had a halogen, a precursor or a large ligand, or was on Mo or a silicide.", "That check is of clean faces. Among spectators only two values were checked, water's binding among O on Ru and CO's barrier to burning among O on Rh (with 0.44 of a layer, against the measured 0.5), and the mean absolute error was 0.18 eV (20% of the mean size) in rev-vdW-DF2, 0.33 (37%) in r²SCAN+rVV10, 0.18 (21%) in optB88-vdW and 0.27 (30%) in RPBE. These are too few for a pass.", "A lower arrangement may exist. A fragment that is no step's reactant has seldom had such a start.", "Of 161 random states and tops on covered faces, a search twice as long from another seed found one lower by over 0.1 eV for 29 (18%), by 1.12 eV at most, and only a higher one for 25. It found one for 1 of the 2 that had none.", "In 14 random cases with no spin in the narrower cells, VASP's r²SCAN+rVV10 gave the saddles' heights over their two ends within 0.008 eV of this program's on average (1.0% of their mean size), and 0.04 eV at worst."], "outcome": "The top is a saddle that was converged on DFT's forces, with a negative curvature along its mode. DFT relaxations from its two sides gave the structures before and after it. Those could stop at 0.05 eV/Å, so either may be a shelf and no true minimum.", "top_above_the_reactants_eV": {"covered": {"rev-vdW-DF2": 0.28, "r²SCAN+rVV10": 0.21, "optB88-vdW": 0.45, "RPBE": 0.49, "range": "0.28 eV, 78% of their mean size (0.24 eV without RPBE)"}, "clean": {"rev-vdW-DF2": 0.1, "r²SCAN+rVV10": 0.12, "optB88-vdW": 0.07, "RPBE": 0.03}}, "top_above_the_free_molecule_eV": {"covered": {"r²SCAN+rVV10": -2.06, "optB88-vdW": -1.59, "RPBE": -1.25, "signs": "agree"}, "clean": {"rev-vdW-DF2": -2.59, "r²SCAN+rVV10": -2.93, "optB88-vdW": -2.37, "RPBE": -2.0}}, "top_above_the_products_eV": {"covered": {"rev-vdW-DF2": 0.26, "r²SCAN+rVV10": 0.09, "optB88-vdW": 0.38, "RPBE": 0.45, "range": "0.36 eV, 122% of their mean size (0.29 eV without RPBE)"}, "clean": {"rev-vdW-DF2": 0.22, "r²SCAN+rVV10": 0.23, "optB88-vdW": 0.2, "RPBE": 0.2}}, "reaction_energy_eV": {"covered": {"rev-vdW-DF2": 0.02, "r²SCAN+rVV10": 0.11, "optB88-vdW": 0.07, "RPBE": 0.04, "range": "0.09 eV, of values near zero (0.09 eV without RPBE)", "signs": "too near zero to tell"}, "clean": {"rev-vdW-DF2": -0.12, "r²SCAN+rVV10": -0.12, "optB88-vdW": -0.13, "RPBE": -0.17}}, "rise_of_the_top_from_the_clean_face_eV": {"r²SCAN+rVV10": 0.88, "optB88-vdW": 0.78, "RPBE": 0.75, "signs": "agree"}, "rates": {"about": "By transition-state theory, at kT/h over the highest in free energy of the top and the two sides, with no tunnelling, diffusion or count of equivalent paths. Where two fragments meet, a constant is per site, and is to be multiplied by both coverages. The adsorbate's atoms vibrate harmonically on a rigid slab, with imaginary modes and those under 50 cm⁻¹ raised to that, which understates the entropy of what is loosely bound. They leave out the layer's own vibrations and the entropy of its arrangements.", "°C": [200, 300, 400], "forward": {"rev-vdW-DF2_zero_point_change_to_the_top_eV": -0.09, "rev-vdW-DF2_prefactor_over_the_top_at_300_°C_per_s": "5.1e+12", "log10_rate_constant_per_s": {"rev-vdW-DF2": [10.6, 11.0, 11.3], "r²SCAN+rVV10": [11.4, 11.7, 11.9], "optB88-vdW": [8.8, 9.5, 10.0], "RPBE": [8.5, 9.2, 9.8], "range": [2.9, 2.5, 2.1], "range_without_RPBE": [2.6, 2.2, 1.9]}}, "backward": {"rev-vdW-DF2_zero_point_change_to_the_top_eV": -0.09, "rev-vdW-DF2_prefactor_over_the_top_at_300_°C_per_s": "1.1e+13", "log10_rate_constant_per_s": {"rev-vdW-DF2": [11.2, 11.5, 11.8], "r²SCAN+rVV10": [12.9, 13.0, 13.1], "optB88-vdW": [9.9, 10.5, 10.9], "RPBE": [9.2, 9.9, 10.4], "range": [3.7, 3.1, 2.7], "range_without_RPBE": [3.0, 2.5, 2.2]}}, "from_the_gas": {"about": "Of an ideal gas that is trapped at every collision, and then either leaves or takes this step, on 15 sites a nm².", "collisions_per_site_and_s_at_10_Pa": [22000.0, 20000.0, 18000.0], "log10_chance_per_collision": {"rev-vdW-DF2": [0.0, 0.0, 0.0], "r²SCAN+rVV10": [0.0, 0.0, 0.0], "optB88-vdW": [0.0, 0.0, 0.0], "RPBE": [0.0, 0.0, 0.0], "range": [0.0, 0.0, 0.0], "range_without_RPBE": [0.0, 0.0, 0.0]}}}, "in_rev-vdW-DF2": {"apart": {"BH3*": "B to 2 B; H to 1 B", "BH2*": "B to 4 B; H to 1 B", "H*": "H to 1 B"}, "along_the_path": {"before": {"eV_against_the_top_on_the_structures_mesh": -0.17, "parting_B1–H4_Å": 1.34, "bonded": "B to 1 B and 2 Rh; H to 1 B; H to 1 Rh"}, "top": {"eV_against_the_top_on_the_structures_mesh": 0.0, "parting_B1–H4_Å": 2.14, "bonded": "B to 1 B and 2 Rh; H to 1 B; H to 1 Rh"}, "after": {"eV_against_the_top_on_the_structures_mesh": -0.14, "parting_B1–H4_Å": 2.75, "bonded": "B to 1 B and 2 Rh; H to 1 B; H to 2 Rh"}}, "at_the_top": {"bonds_to_the_slab_Å": {"B1–B(l)": [1.83], "B1–Rh(s)": [2.12, 2.14], "H3–B(l)": [1.3], "H4–Rh(s)": [1.59]}, "own_bonds_Å": {"B1–H2": 1.2, "B1–H3": 1.38}, "bader_charge_e": -0.23, "bader_charges_e": {"B1": 1.0, "H2": -0.55, "H3": -0.65, "H4": -0.04}, "work_function_eV": {"the_layer_alone": 5.28, "with_it": 5.13}, "wavenumbers_cm-1": "47i 315 454 473 500 644 714 869 1460 1913 1937 2535", "structure_Å": "B1 0.00 0.00 1.28; H2 -0.51 -0.19 2.35; H3 1.14 0.61 1.75; H4 1.38 -1.54 0.72; Rh(s) 0.11 -1.48 -0.24; Rh(s) -1.00 1.24 -0.15; B(l) 0.99 1.45 0.76"}}, "doubts": ["Some of these results are doubtful; see the notes after them."], "notes_on_the_results": {"doubts": ["BH3* moves distant atoms of the slab or the layer by up to 1.32 Å, so its energy may include a change of the face itself.", "In rev-vdW-DF2 1 of 5 starts of BH3* didn't stay as they were. The lowest of those moved an atom of the surface by 1.7 Å, 0.48 eV above the given state.", "BH2* moves distant atoms of the slab or the layer by up to 1.18 Å, so its energy may include a change of the face itself.", "In rev-vdW-DF2 4 of 5 starts of BH2* didn't stay as they were. The lowest of those moved an atom of the surface by 1.8 Å, 0.63 eV below the given state, which may be short-lived.", "H* moves distant atoms of the slab or the layer by up to 1.25 Å, so its energy may include a change of the face itself.", "The top moves distant atoms of the slab or the layer by up to 1.02 Å, so its energy may include a change of the face itself."]}, "run_times": ["a search for a fragment's layers with the learned potential PET-MAD (88 atoms): 3,239 s on 16 vCPUs (AMD EPYC).", "anneals by molecular dynamics, and relaxations with a learned potential, and not DFT (88 atoms): 125 s on one shared H100.", "relaxations with a learned potential, and not DFT (88 atoms): 2 s on one shared H100.", "rev-vdW-DF2 relaxation of a slab in our DFT code, 5 runs (88 atoms): 79 to 318 s each on 16 vCPUs (AMD EPYC, Intel Xeon).", "rev-vdW-DF2 single point on a slab in our DFT code, with a search for lower electronic states, 6 runs (88 to 92 atoms): 45 to 1,786 s each on 16 vCPUs (AMD EPYC, Intel Xeon).", "a search for a fragment's poses with the learned potential PET-MAD (92 atoms): 277 s on 16 vCPUs (AMD EPYC).", "a search for a step's saddles with the learned potential PET-MAD (92 atoms): 624 s on 16 vCPUs (AMD EPYC).", "rev-vdW-DF2 search for a saddle and its ends in our DFT code, with the learned potential PET-MAD choosing the steps (92 atoms): 794 s on 16 vCPUs (Intel Xeon).", "r²SCAN+rVV10 single point on a slab in our DFT code, with a search for lower electronic states, 3 runs (88 to 92 atoms): 161 to 311 s each on 16 vCPUs (AMD EPYC, Intel Xeon).", "optB88-vdW single point on a slab in our DFT code, with a search for lower electronic states, 3 runs (88 to 92 atoms): 54 to 195 s each on 16 vCPUs (AMD EPYC, Intel Xeon).", "RPBE single point on a slab in our DFT code, with a search for lower electronic states, 3 runs (88 to 92 atoms): 48 to 152 s each on 16 vCPUs (AMD EPYC, Intel Xeon).", "rev-vdW-DF2 force constants of an adsorbate by finite differences in our DFT code (92 atoms): 395 s on 16 vCPUs (AMD EPYC)."]}